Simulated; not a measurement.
{"property": "binding energies and charge levels of a defect pair", "host": "4H-SiC", "formula": "SiC", "space_group": "P6_3mc", "defect": "P on a site of Si next to an interstitial H", "symbol": "P_Si–H_i", "method": "The defects' values and the gaps are calculated by DFT, and not measured. The main ones are the hybrid HSE06's, with r²SCAN's beside them where those were obtained. The program is the DFT code, a plane-wave PAW code, at 420 eV, with one mean-value k-point in each supercell. In every functional the cell is held at r²SCAN's lattice, and the host's sites and the distances between them are r²SCAN's. At each charge r²SCAN relaxed many starts in the small cell (sites, bonds made or broken, spins and random moves), and the best of those in the main cell. HSE06 then relaxed the best few at the charges that might be stable, with further starts where a carrier might settle on one atom. In the main cell the lowest states' energies add r²SCAN's change from that k-point to a 2×2×2 mesh. Charged cells have Kumagai and Oba's correction (Phys. Rev. B 89, 195205), by our own code, with the static permittivity. Band edges are the perfect crystal's in the same functional, a hybrid's from a coarse mesh plus r²SCAN's change to a fine one, and they aren't shifted to the measured gap. As a check of the size, r²SCAN's lowest structures were relaxed again in the large cell. There is no spin–orbit coupling, dispersion term or vibrational energy. Each run's spin is collinear and fixed. Open shells with no net spin were tried only on dangling bonds in a covalent crystal, or where some moments had turned over by themselves. Holes on separate anions were mostly tried only with parallel spins, so their net spin is undecided.", "known_error": "Against 60 measured levels of pairs, most of them in Si and none a deep one in an oxide, this method's HSE06 missed by 0.09 eV on average and by at most 0.42, so close levels or spins may be in the wrong order, and 14 of the 60 came out metastable or at or beyond a band's edge. Against 18 measured binding energies HSE06 missed by 0.21 eV on average and by at most 0.74, nearly always binding too strongly. Other functionals' values weren't checked against measurements. Levels in wide-gap oxides and nitrides are probably less sure, since they move with the share of exact exchange. The large cell moved about 95% of r²SCAN's levels and bindings by 0.09 eV or less, though it tends to move a layered host's further. Searching 61 defects again, with three times the random moves, found a lower state in HSE06 for 5 of them, by 0.2 to 0.5 eV, and at 7 of 183 stable charges.", "definitions": "The two parts are nearest neighbours of their kinds of site, and an interstitial lies beside its partner or on an atom beside it. A binding energy is the separate parts' energy less the pair's, so it's positive where they attract. At a fixed charge the parts share it in the cheapest way that their counted states allow, which may leave a hole (h⁺) or an electron (e⁻) to the crystal. At a given Fermi level each has its own stable charge, and electrons come and go at that level. A neutral defect is the lowest of its neutral state and its charged ones with their carriers given to the crystal, at the band's edge or self-trapped. Each charge has the lowest sites, shape and spin that were found for it, so a level may join states on unlike sites. Levels are thermodynamic. Stable charges, structures and unlabelled values are HSE06's. A level at or just beyond an edge is of a localised state, and may lie inside the real gap, above all where HSE06's is too narrow. Another functional's values are for the same charges, from its own valence band, and may lie outside its own gap. They're left out where no such state was obtained in it, or its lowest isn't counted. A state isn't counted if a carrier has over 30% of its weight spread on the far half of the atoms, so shallow, hydrogen-like levels are missing, and such a donor or acceptor shows as charged across the gap. Nor is one in which the host breaks down at an extreme charge, by joining its anions with more holes than the parts bring or by further atoms leaving their sites, though most that have a milder charge's shape do count, as do most pairs with v_O at +2. Such states weren't searched in full. A state's energy is its cell's less the perfect cell's, with its electrons exchanged at the valence band's top and no reservoir for its atoms. Its nearest atoms are in Å from its middle. An atom's moment is the spin in its share of the cell, which can be a neighbour's dangling bond's. A small v is a vacancy.", "notes_with_values_in_HSE06_unless_they_name_another_method": [], "band_gap_eV": {"HSE06": 3.14, "r2SCAN": 2.6}, "binding_energies": {"at_fixed_charge": [{"reaction": "P_Si(+1) + H_i(+1) → P_Si–H_i(+2)", "binding_eV": {"HSE06": -0.4, "r2SCAN": -0.38, "r2SCAN_in_the_large_cell": -0.37}}, {"reaction": "P_Si(+1) + H_i(-1) → P_Si–H_i(0)", "binding_eV": {"HSE06": 0.45, "r2SCAN": 0.44, "r2SCAN_in_the_large_cell": 0.43}}], "by_fermi_level_in_HSE06": [{"fermi_level": "the valence band's top", "reaction": "P_Si(+1) + H_i(+1) → P_Si–H_i(+2)", "binding_eV": {"HSE06": -0.4}}, {"fermi_level": "mid-gap", "reaction": "P_Si(+1) + H_i(+1) + 2 e⁻ → P_Si–H_i(0)", "binding_eV": {"HSE06": 0.05}}, {"fermi_level": "the conduction band's bottom", "reaction": "P_Si(+1) + H_i(-1) → P_Si–H_i(0)", "binding_eV": {"HSE06": 0.45}}], "between_neutral_defects_in_HSE06": {"binding_eV": {"HSE06": 2.39}, "with_their_carriers_in_the_crystal": ["P_Si(+1)"]}}, "stable_charges_in_HSE06": [2, 0], "charge_transition_levels": [{"transition": "(+2/0)", "above_valence_band_eV": {"HSE06": 1.35, "r2SCAN": 0.93, "r2SCAN_in_the_large_cell": 0.93}, "below_conduction_band_in_HSE06_eV": 1.79}], "levels_of_metastable_charges_between": [{"transition": "(+2/+1)", "above_valence_band_eV": {"HSE06": 1.82, "r2SCAN": 1.31}, "below_conduction_band_in_HSE06_eV": 1.32}, {"transition": "(+1/0)", "above_valence_band_eV": {"HSE06": 0.87, "r2SCAN": 0.56}, "below_conduction_band_in_HSE06_eV": 2.27}], "parts_alone": {"P_Si": {"stable_charges_in_HSE06": [1], "charge_transition_levels": []}, "H_i": {"stable_charges_in_HSE06": [1, -1], "charge_transition_levels": [{"transition": "(+1/-1)", "above_valence_band_eV": {"HSE06": 1.77, "r2SCAN": 1.34, "r2SCAN_in_the_large_cell": 1.34}, "below_conduction_band_in_HSE06_eV": 1.37}], "levels_of_metastable_charges_between": [{"transition": "(+1/0)", "above_valence_band_eV": {"HSE06": 2.34, "r2SCAN": 1.88, "r2SCAN_in_the_large_cell": 1.88}, "below_conduction_band_in_HSE06_eV": 0.8}, {"transition": "(0/-1)", "above_valence_band_eV": {"HSE06": 1.2, "r2SCAN": 0.81, "r2SCAN_in_the_large_cell": 0.8}, "below_conduction_band_in_HSE06_eV": 1.94}]}}, "states": [{"method": "HSE06, with r²SCAN's change to the finer mesh in its energy", "charge": 2, "stable_for_fermi_levels_eV": [0.0, 1.35], "net_spin_μB": 0, "structure": "One P lies on a 4-fold site of Si, with 4 C at 1.81 to 1.83 Å. One H lies between the sites, with 1 C at 1.11 Å. Those two atoms are 2.88 Å apart.", "energy_eV": {"HSE06": -135.409}, "of_which_Kumagai_Oba_correction_eV": 0.7, "nearest_atoms": ["P 0.92 0.80 -0.77", "H -0.92 -0.80 0.77", "C -0.59 -1.82 1.08", "Si -2.32 -0.94 1.84", "C 2.39 -0.05 -1.37", "C 0.91 2.51 -1.37", "C -0.57 -0.06 -1.37", "C 0.91 0.80 1.06", "Si -0.59 -1.91 -0.87", "C -2.18 0.80 1.13", "Si 0.99 -0.97 1.77", "Si -2.19 0.82 -0.77"], "next_state_found": {"method": "HSE06, with r²SCAN's change to the finer mesh in its energy", "higher_by_eV": {"HSE06": 0.16}, "net_spin_μB": 0, "structure": "One H lies between the sites, with 1 C at 1.12 Å. One P lies on a 4-fold site of Si, with 4 C at 1.79 to 1.85 Å and 1 H at 2.25 Å. Those two atoms are 2.25 Å apart."}}, {"method": "HSE06, with r²SCAN's change to the finer mesh in its energy", "charge": 1, "stable_for_fermi_levels_eV": null, "net_spin_μB": 1, "structure": "One P lies 0.66 Å from a 4-fold site of Si, with 1 H at 1.75 Å and 3 C at 1.77 Å. One H lies between the sites, with 1 C at 1.09 Å. Those two atoms are 1.75 Å apart. Its largest moments, in μB, are 0.40 on P.", "energy_eV": {"HSE06": -133.588}, "of_which_Kumagai_Oba_correction_eV": 0.188}, {"method": "HSE06, with r²SCAN's change to the finer mesh in its energy", "charge": 0, "stable_for_fermi_levels_eV": [1.35, 3.14], "net_spin_μB": 0, "structure": "One H lies between the sites, with 1 P at 1.58 Å, 2 Si at 1.88 Å and 5 C at 2.12 to 2.25 Å. One P lies on a 4-fold site of Si, with 1 H at 1.58 Å and 4 C at 1.83 to 1.97 Å. Those two atoms are 1.58 Å apart.", "energy_eV": {"HSE06": -132.718}, "of_which_Kumagai_Oba_correction_eV": 0, "nearest_atoms": ["H 0.64 -0.37 0.28", "P -0.64 0.37 -0.28", "C 0.70 1.39 -1.00", "C -0.85 -1.30 -1.00", "C -0.83 0.48 1.54", "Si 2.22 0.44 -0.33", "Si 0.73 -2.15 -0.33", "C -2.25 1.30 -0.93", "C 0.73 -2.21 1.57", "C 2.28 0.48 1.57", "C 2.29 -1.32 -1.00", "Si -0.81 -1.32 2.18", "Si 0.74 1.37 2.18"], "next_state_found": {"method": "HSE06, with r²SCAN's change to the finer mesh in its energy", "higher_by_eV": {"HSE06": 0.06}, "net_spin_μB": 0, "structure": "One H lies between the sites, with 1 P at 1.67 Å, 3 Si at 1.86 Å and 3 C at 2.16 Å. One P lies on a 4-fold site of Si, with 1 H at 1.67 Å and 4 C at 1.83 to 1.93 Å. Those two atoms are 1.67 Å apart."}}], "search": {"charges_tried": [-2, -1, 0, 1, 2, 3, 4], "r2SCAN_relaxations_in_the_small_cell": 476, "r2SCAN_relaxations_in_the_main_cell": 33, "HSE06_relaxations": 14}, "host_crystal": {"lattice": "relaxed in r²SCAN", "primitive_cell_Å": ["3.0775 0.0000 0.0000", "-1.5388 2.6652 0.0000", "0.0000 0.0000 10.0765"], "atoms_Å": ["Si 0.0000 0.0000 10.0762", "Si 0.0000 0.0000 5.0380", "Si 0.0000 1.7768 2.5194", "Si 1.5388 0.8884 7.5577", "C 0.0000 0.0000 1.8885", "C 0.0000 0.0000 6.9268", "C 0.0000 1.7768 4.4143", "C 1.5388 0.8884 9.4526"], "static_permittivity_in_r2SCAN_xx_yy_zz": [9.7, 9.7, 10.4], "supercells": {"small": {"atoms": 96, "nearest_image_Å": 10.7}, "main": {"atoms": 160, "nearest_image_Å": 12.3, "matrix": [[0, 4, 0], [2, -1, -1], [-5, -2, 0]], "k_point": [0.188, 0.145, 0.25]}, "large": {"atoms": 320, "nearest_image_Å": 15.9}}}, "run_times": ["search of many r²SCAN relaxations, four at a time, in the small cell, 11 runs (96 to 97 atoms): 518 to 1,212 s each on 16 vCPUs (AMD EPYC).", "r²SCAN relaxation, in the main cell, 34 runs: 23 to 114 s each on 8 vCPUs (AMD EPYC).", "HSE06 band edges, in the primitive cell (8 atoms): 8 s on 32 vCPUs (AMD EPYC).", "r²SCAN band edges, in the primitive cell, 2 runs (8 atoms): 6 to 10 s each on 32 vCPUs (AMD EPYC).", "HSE06 relaxation, in the main cell, 15 runs: 5 to 10 s each on one H100.", "r²SCAN single point, in the main cell on 2×2×2 k-points, 19 runs: 29 to 99 s each on 16 vCPUs (AMD EPYC).", "r²SCAN single point, in the main cell, 9 runs: 18 to 41 s each on 8 vCPUs (AMD EPYC).", "r²SCAN relaxation, in the large cell: 31 s on 32 vCPUs (AMD EPYC).", "r²SCAN relaxation, in the large cell, 2 runs: 5 s each on one H100."]}